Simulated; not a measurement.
{"formula": "Al2TeSe2", "space_group": "I4_1md", "property": "point defect", "of": {"defect": "Te vacancy"}, "method": {"name": "r²SCAN+rVV10 supercell at one k-point, searched from several starting structures in PBEsol, corrected for its size, and set against HSE06's band edges", "program": "VASP 6.6.1, with our DFT code for the band edges and the permittivity, and pydefect 0.10.1 for the correction", "known_error": "Seven anion vacancies' levels were 0.6 eV from measured ones on average; formation energies were 0.5 eV off for Schottky and Frenkel pairs, nearly all in halides, and a like calculation of neutral oxygen vacancies was 0.8 eV off."}, "notes": ["Charges from +2 to −2 were calculated, in a supercell of 50 atoms whose images lie 10.7 Å apart. There, at one mean-value k-point, away from Γ, VASP relaxed 14 defect structures with PBEsol, and then, with r²SCAN+rVV10, the best at each charge that the defect held. A relaxation stops, often at its first step in the second functional, once it is predicted to gain under 4 meV more in the first or 8 meV in the second, and that gain is counted. One that runs out of steps may have up to 50 meV left. The size correction (after Kumagai and Oba) uses a static permittivity of 6.8 to 8.1 by axis.", "The remaining notes are on the crystal's structure and ground state.", "The gap in r²SCAN+rVV10 is typically 20 to 30% too narrow, by our tests.", "With spin–orbit coupling a gap in r²SCAN+rVV10 is usually too narrow, so it needn't be nearer the real one than the gap without."], "caution": "Some of these results are doubtful; see the notes after them.", "structure": {"cell": {"a": 7.27, "c": 10.669}, "sites": [["Al", "8b", 0, 0.2213, 0], ["Te", "4a", 0, 0, 0.6017], ["Se", "8b", 0, 0.25, 0.2249]], "relaxed_in": "r²SCAN+rVV10", "starting_structure": "a calculated one, made by putting other elements into a structure from the Materials Project or the Crystallography Open Database and relaxing it with the learned potential PET-OMat"}, "values": {"host_band_gap_eV": 3.29, "stable_charges": [2, 0, -1, -2], "further_charges_may_be_stable": true, "transition_levels": [{"charges": "+2/0", "above_valence_band_eV": 0.45, "below_conduction_band_eV": 2.84}, {"charges": "0/-1", "above_valence_band_eV": 2.41, "below_conduction_band_eV": 0.87}, {"charges": "-1/-2", "above_valence_band_eV": 2.95, "below_conduction_band_eV": 0.34}], "formation_energy_with_fermi_level_at_valence_band_top_eV": {"+2": 1.02, "+1": 1.71, "0": 1.92, "-1": 4.33, "-2": 7.28}, "formation_energy_with_fermi_level_in_mid_gap_eV": 1.92, "growth_for_these_energies": {"favours_the_defect": "most", "chemical_potentials_from_elements_at_0_K_eV": {"Te": -0.95}, "in_equilibrium_with": ["elemental Al", "solid Al₂Se₃ (structure by analogy)"]}, "opposite_growth": {"chemical_potentials_from_elements_at_0_K_eV": {"Te": 0.0}, "in_equilibrium_with": ["elemental Te"], "adds_to_formation_energy_eV": 0.95}, "unpaired_electrons": {"+2": 0, "0": 0, "-1": 1, "-2": 0}, "capture_of_a_carrier": {"charge_before": -1, "captures": "hole", "zero_phonon_line_eV": 2.41, "relaxation_energy_eV": 0.53, "mean_phonon_energy_meV": 24, "huang_rhys_factor": 21.7, "classical_barrier_to_nonradiative_capture_eV": 1.68, "emission_peak_if_radiative_eV": 1.89, "emission_width_at_300_K_eV": 0.4}}, "ground_state": {"method": "r²SCAN+rVV10", "program": "our DFT code", "energy_above_hull_meV_per_atom": 0, "magnetic_order": "none"}, "notes_on_the_results": {"notes": ["Aligned by the mean electrostatic potential, HSE06's valence-band top lies 0.30 eV below r²SCAN+rVV10's, and its conduction-band bottom 0.10 eV above r²SCAN+rVV10's, whose gap is 2.88 eV with the supercell's settings. These values leave out spin–orbit coupling, which narrows the ground state's gap by 0.12 eV. Unless it is said below, a deep level stays put while those edges move, so its depth changes by that edge's shift.", "The level (+2/0) takes more than one electron at once (negative U), and there the charge +1 lies 0.24 eV higher.", "At a charge of +2, one Al atom nearby moves 1.4 Å away from the site, and then has 4 Se at 2.30 to 2.67 Å and 1 Al at 2.74 Å, while one other Al atom moves 1.4 Å away from the site. At a charge of 0, its 2 nearest Al (at first 2.57 Å away) move about 0.4 Å inwards. At a charge of −1, with one unpaired electron and 60% of the atoms' spin on two Al, its 2 nearest Al (at first 2.57 Å away) move about 0.45 Å inwards. At a charge of −2, its 2 nearest Al (at first 2.57 Å away) move about 0.5 Å inwards.", "At a charge of −1 the defect can capture a hole from the valence-band top, which frees 2.41 eV. The atoms then move, by 6.0 amu^½ Å in mass-weighted distance, and give 0.53 eV to phonons, so the emission peaks at 1.89 eV. Of that relaxation, 0.09 eV is the correction for the cell's size, mostly for the ions' polarisation beyond it. The motion and its forces are only those within the cell. By the forces that set off that motion, the phonons' mean energy is 24 meV, and so the Huang–Rhys factor is 22. That makes the band 0.27 eV wide at half its height in the cold, and 0.40 eV at 300 K. The two states' parabolas cross 1.7 eV up, which is the classical barrier to capture without light. Any error in HSE06's gap passes into these energies. Stiff modes rule the phonons' mean energy, so the Huang–Rhys factor is a lower bound. In our tests in GaN, this method's emission peaks were 0.15 to 0.9 eV too low.", "With the Fermi level at the conduction-band bottom, Se on Te's site and a distant vacancy of Se together cost 1.3 eV less, so there this vacancy may turn into such a pair.", "Only the nearest neighbours are listed, so longer bonds may be left out. HSE06 often makes so wide a gap too narrow, by a few tenths of an eV or, in the widest, by over 2 eV, so levels may lie further from one edge or both than is given, and one just inside the true gap may be missed. The edges' error also passes into the formation energies of charged states, and of those with a shallow or localised carrier."]}, "run_times": {"this_property": ["Our DFT code, r²SCAN single point, 2 runs (10 atoms): 10 s (75 k-points) and 13 s (5×5×5 k-mesh) on 4 vCPUs (AMD EPYC).", "Our DFT code, r²SCAN single point with band energies, 2 runs (10 atoms, 75 k-points): 21 s (bands at 43 k-points) and 21 s (bands at 28 k-points) on 4 vCPUs (AMD EPYC).", "Our DFT code, HSE06 single point with band energies (10 atoms, 75 k-points, bands at 2 k-points): 1.7 min on 16 vCPUs (Intel Xeon).", "Our DFT code, r²SCAN single point with band energies (10 atoms, 75 k-points, bands at 4 k-points): 13 s on 4 vCPUs (Intel Xeon).", "Our DFT code, r²SCAN DFPT Γ-point phonons, permittivity and Born charges with their ground state (10 atoms, 75 k-points, further k-points of its own for the field's response): 65 s on 16 vCPUs (Intel Xeon).", "pydefect, finite-size charge corrections, 15 runs: 2 to 4 s each on 4 vCPUs, summing to 39 s.", "Its runs, timed or not, include those on the perfect crystal, and any on an element, but not those behind its hull of competing phases."]}}